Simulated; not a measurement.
{"material": "amorphous SiO₂/largely crystalline HfO₂ with an oxide layer of 50% Ba and 50% W", "family": "dipole layers between amorphous silica and largely crystalline hafnia", "design": {"dopant": "Ba", "codopant": "W", "share": 50}, "added_cations_1e14_per_cm2": {"Ba": 3.63, "W": 3.63}, "method": "Learned potentials made this structure. NEP89 quenched the two films, and PET-MAD relaxed them, and then, with every mass set to 25 u, melted the middle of the stack at 5000 K, held it at 3200 K for 4.5 ps, cooled it to 1400 K in 9 ps and then to 100 K, and relaxed it. r²SCAN at 500 eV (PAW, Γ point, dipole correction) then relaxed it for up to 12 steps, towards 0.12 eV/Å. Atoms tagged 0 stayed where the potentials put them, and those tagged 2 moved as one body. The undoped stacks' and crystalline oxides' values were calculated beforehand in the DFT code, with the same PAW files. A threshold shift is the vacuum step of a blank, which is the same stack with a layer of HfO₂, less this stack's.", "check_against_measurements": "This method missed its check: for six elements, differences between mean shifts were 0.32 V off, where 0.25 was allowed and predicting no change gives 0.44. That supports a large change's direction, and not its size. The other quantities are unchecked. No measured shift was compared for Ba. No measured shift was compared for W.", "limits": "There is no silicon channel, gate metal or fixed charge, and the layer was put at the interface by hand. The potentials have no explicit long-range electrostatics. PET-MAD's energies favour large dipoles more than r²SCAN's do, so it probably exaggerates differences between layers. The slab's free faces can set its gap. The melt's height is fixed by an assumed volume for each oxide, which the added thickness mostly repeats.", "note": "This is one small glass. Its step scatters from glass to glass by 0.6 to 1.2 V, depending on the layer, so only the mean of many is a prediction. A state's shares are as the DFT code divides it among the atoms, and another division would give other shares.", "zero_of_the_shifts": "The blank only adds HfO₂ to HfO₂, which should shift nothing, yet its vacuum step lies 0.26 ± 0.05 V from that of the stack with no layer, for an unknown cause. So the zero of these shifts is unsure by about that much, and those from the blank were mostly more negative than the measured ones.", "threshold_shift_of_all_cells_V": {"mean": -0.804, "standard_error": 0.086, "cells": 128, "mean_from_the_stack_with_no_layer": -0.54}, "r2SCAN": {"vacuum_step_hafnia_less_silica_eV": -0.398, "slab_gap_eV": 2.916, "highest_filled_state_shares": {"O": 0.96, "Si": 0.0, "Hf": 0.04, "W": 0.0, "Ba": 0.0}, "lowest_empty_state_shares": {"O": 0.37, "Si": 0.01, "Hf": 0.01, "W": 0.59, "Ba": 0.01}, "threshold_shift_V": -0.897, "largest_force_left_eV_per_angstrom": 0.093, "dopants": {"Ba": {"effective_coordination_number": 6.73, "oxygen_bond_angstrom": 2.742, "share_of_its_oxygens_on_Si": 0.67, "share_of_its_oxygens_on_Hf": 0.17}, "W": {"effective_coordination_number": 4.42, "oxygen_bond_angstrom": 1.836, "share_of_its_oxygens_on_Si": 0.32, "share_of_its_oxygens_on_Hf": 0.37}}, "Si_O_Si_bridges": 42, "oxygens_on_one_Si": 12, "O_O_bonds": 0}, "structure_from_the_learned_potentials": {"cell_angstrom": [10.5, 10.5, 30.0], "elements": "O O Si O O O O Si O O O Si O O O Si O Si Si O O O O O O O Si O Si Si O O O Si O O Si O Si O Si O O O O Si O O Si O Si O O O O Si O O Si O O Si Si O O Si Si O Si Si O O O O Hf O O O O O O O O O Hf Hf O Hf Hf O O Hf O Hf O O O Hf O Hf Hf O O O O O O Hf Hf O O O Hf Hf O O Hf O Hf O O Hf O O O Hf O O O O Hf Hf O Hf O O O Hf O O O O Hf Hf W O O O O O O Ba O O O Ba W Ba O O Ba O O O O W W O", "tags": "100010011000011001001011001001101010111110011001111100111000010011110011221211122212221211122112112121212221221112121211222212211112221121112121111111111111111111111111", "positions_angstrom": [[6.343, 9.036, 9.855], [10.329, 9.98, 5.39], [3.38, 1.358, 6.093], [6.757, 5.049, 8.287], [0.909, 9.262, 9.794], [6.169, 8.656, 5.589], [4.841, 9.188, 7.772], [4.389, 5.526, 11.835], [6.363, 4.45, 14.705], [3.032, 5.545, 5.164], [8.821, 7.913, 5.466], [7.364, 7.682, 6.133], [7.902, 3.769, 6.318], [6.896, 3.907, 10.607], [3.167, 2.199, 10.314], [0.332, 0.782, 6.208], [10.494, 8.426, 7.498], [4.191, 2.08, 9.091], [10.331, 9.633, 8.587], [9.469, 2.91, 8.314], [9.432, 4.135, 10.82], [4.723, 3.605, 8.914], [5.012, 5.683, 10.343], [5.315, 0.919, 9.369], [10.488, 4.592, 6.61], [1.016, 7.548, 5.199], [10.292, 3.403, 9.63], [3.54, 8.05, 5.827], [9.413, 3.357, 6.753], [7.884, 4.989, 14.479], [7.406, 0.035, 13.068], [0.295, 0.471, 7.811], [0.598, 2.214, 10.328], [10.304, 8.426, 5.868], [1.966, 0.336, 11.639], [1.853, 0.997, 5.772], [2.225, 9.462, 10.809], [8.031, 5.208, 12.812], [8.907, 7.212, 16.382], [5.766, 1.994, 13.757], [1.9, 1.954, 11.308], [9.912, 2.078, 5.886], [6.963, 6.157, 5.829], [4.973, 4.162, 12.488], [0.804, 4.627, 9.104], [3.625, 4.202, 5.931], [1.872, 6.428, 7.33], [2.827, 5.703, 12.162], [7.76, 8.398, 9.239], [3.634, 9.538, 10.005], [5.872, 4.558, 9.54], [4.906, 6.868, 12.658], [3.558, 1.579, 7.7], [3.666, 2.724, 5.241], [4.03, 3.517, 14.975], [5.038, 9.808, 9.25], [3.711, 8.884, 14.086], [4.324, 0.111, 5.626], [2.386, 6.914, 5.846], [5.187, 4.408, 6.298], [7.48, 7.823, 7.732], [8.065, 3.942, 11.717], [4.714, 9.126, 6.17], [2.556, 3.998, 7.154], [8.36, 7.39, 10.302], [7.351, 1.485, 13.607], [5.247, 3.512, 13.939], [1.932, 2.68, 12.703], [6.7, 4.818, 6.675], [1.29, 4.928, 7.566], [8.038, 2.6, 12.585], [8.803, 9.686, 9.079], [6.335, 5.693, 24.771], [1.085, 8.447, 23.01], [4.669, 4.593, 16.716], [1.077, 5.72, 22.819], [8.916, 1.84, 17.833], [6.59, 1.771, 20.418], [9.546, 7.062, 20.677], [4.589, 8.449, 22.999], [4.588, 0.474, 22.814], [6.336, 0.443, 24.767], [2.955, 7.101, 20.745], [2.833, 5.695, 24.765], [9.838, 9.567, 23.308], [8.084, 1.73, 24.404], [2.872, 4.571, 21.123], [8.084, 6.979, 24.401], [1.041, 0.77, 20.644], [6.087, 3.399, 17.271], [10.019, 3.956, 17.169], [4.585, 1.732, 24.397], [4.584, 3.198, 23.008], [4.648, 0.568, 20.611], [6.291, 4.659, 21.155], [9.835, 8.132, 24.836], [4.594, 4.696, 19.124], [8.06, 0.408, 20.692], [6.333, 8.134, 24.823], [6.162, 3.328, 19.237], [4.585, 6.984, 24.392], [8.045, 1.683, 15.088], [6.333, 2.884, 24.832], [1.353, 7.023, 13.906], [1.081, 3.195, 23.008], [9.832, 5.69, 24.771], [8.091, 8.444, 23.01], [9.806, 8.59, 19.354], [9.83, 4.314, 23.301], [9.832, 2.882, 24.828], [6.036, 7.08, 19.829], [9.797, 4.562, 21.128], [8.121, 5.66, 20.689], [2.832, 4.315, 23.301], [9.893, 9.738, 21.187], [2.838, 8.134, 24.822], [4.547, 5.871, 20.756], [9.838, 0.442, 24.78], [2.797, 3.267, 19.375], [1.034, 7.365, 19.165], [2.833, 2.883, 24.828], [2.838, 9.566, 23.297], [8.091, 0.468, 22.823], [4.586, 5.719, 22.815], [0.362, 1.869, 15.66], [1.083, 1.73, 24.4], [2.84, 0.442, 24.765], [1.154, 2.106, 19.019], [4.546, 9.524, 19.279], [6.321, 9.896, 21.264], [9.967, 3.295, 19.179], [6.335, 4.315, 23.302], [8.082, 3.191, 23.008], [1.082, 6.981, 24.4], [3.602, 7.761, 17.854], [2.96, 3.891, 17.36], [8.082, 5.718, 22.819], [1.047, 5.997, 20.649], [9.671, 1.788, 20.592], [2.773, 9.814, 21.143], [1.081, 0.472, 22.819], [8.288, 9.8, 19.119], [6.342, 9.567, 23.297], [2.622, 8.652, 19.446], [3.236, 7.283, 13.588], [9.076, 4.016, 14.885], [1.053, 9.669, 14.856], [2.304, 8.237, 11.817], [7.918, 6.368, 15.343], [8.996, 8.681, 15.584], [4.491, 2.064, 19.15], [1.39, 4.568, 15.29], [1.002, 9.878, 19.122], [10.429, 6.799, 15.869], [8.777, 7.304, 17.951], [2.817, 0.991, 14.395], [5.416, 7.882, 18.161], [0.298, 6.662, 11.15], [5.639, 6.348, 17.197], [9.791, 8.34, 12.956], [7.162, 8.238, 12.628], [6.293, 8.956, 17.17], [2.802, 1.788, 20.905], [1.064, 4.607, 19.288], [3.621, 6.256, 14.993], [0.044, 8.298, 14.555], [9.333, 2.496, 16.218], [8.056, 4.281, 19.238]]}, "structure_after_r2SCAN": {"cell_angstrom": [10.5, 10.5, 30.0], "elements": "O O Si O O O O Si O O O Si O O O Si O Si Si O O O O O O O Si O Si Si O O O Si O O Si O Si O Si O O O O Si O O Si O Si O O O O Si O O Si O O Si Si O O Si Si O Si Si O O O O Hf O O O O O O O O O Hf Hf O Hf Hf O O Hf O Hf O O O Hf O Hf Hf O O O O O O Hf Hf O O O Hf Hf O O Hf O Hf O O Hf O O O Hf O O O O Hf Hf O Hf O O O Hf O O O O Hf Hf W O O O O O O Ba O O O Ba W Ba O O Ba O O O O W W O", "tags": "100010011000011001001011001001101010111110011001111100111000010011110011221211122212221211122112112121212221221112121211222212211112221121112121111111111111111111111111", "positions_angstrom": [[6.318, 9.042, 9.839], [10.329, 9.98, 5.39], [3.38, 1.358, 6.093], [6.757, 5.049, 8.287], [0.91, 9.264, 9.778], [6.169, 8.656, 5.589], [4.841, 9.188, 7.772], [4.139, 5.546, 11.613], [6.034, 4.4, 14.307], [3.032, 5.545, 5.164], [8.821, 7.913, 5.466], [7.364, 7.682, 6.133], [7.902, 3.769, 6.318], [6.802, 3.944, 10.559], [3.116, 2.206, 10.306], [0.332, 0.782, 6.208], [10.494, 8.426, 7.498], [4.167, 2.092, 9.105], [10.331, 9.633, 8.587], [9.469, 2.91, 8.314], [9.399, 4.156, 10.745], [4.723, 3.605, 8.914], [4.906, 5.787, 10.193], [5.282, 0.924, 9.383], [10.488, 4.592, 6.61], [1.016, 7.548, 5.199], [10.299, 3.4, 9.614], [3.54, 8.05, 5.827], [9.413, 3.357, 6.753], [7.564, 4.905, 14.244], [7.18, -0.019, 12.618], [0.295, 0.471, 7.811], [0.568, 2.197, 10.31], [10.304, 8.426, 5.868], [1.946, 0.338, 11.634], [1.853, 0.997, 5.772], [2.205, 9.478, 10.804], [7.922, 5.193, 12.64], [8.546, 7.054, 16.139], [5.567, 1.948, 13.281], [1.854, 1.949, 11.312], [9.912, 2.078, 5.886], [6.963, 6.157, 5.829], [4.62, 4.106, 12.152], [0.813, 4.621, 9.097], [3.625, 4.202, 5.931], [1.872, 6.428, 7.33], [2.574, 5.724, 11.875], [7.727, 8.405, 9.239], [3.619, 9.517, 10.012], [5.81, 4.621, 9.506], [4.666, 6.8, 12.559], [3.558, 1.579, 7.7], [3.666, 2.724, 5.241], [3.779, 3.327, 14.634], [5.016, 9.816, 9.253], [3.514, 8.716, 14.164], [4.324, 0.111, 5.626], [2.386, 6.914, 5.846], [5.187, 4.408, 6.298], [7.48, 7.823, 7.732], [8.016, 3.917, 11.589], [4.714, 9.126, 6.17], [2.556, 3.998, 7.154], [8.259, 7.357, 10.294], [7.134, 1.403, 13.23], [4.96, 3.408, 13.566], [1.784, 2.659, 12.71], [6.7, 4.818, 6.675], [1.29, 4.928, 7.566], [7.988, 2.523, 12.354], [8.806, 9.661, 9.086], [5.878, 5.579, 24.324], [0.628, 8.333, 22.564], [4.226, 4.509, 16.349], [0.619, 5.605, 22.372], [8.471, 1.687, 17.532], [6.156, 1.661, 19.978], [9.146, 6.946, 20.318], [4.132, 8.334, 22.552], [4.13, 0.359, 22.367], [5.878, 0.328, 24.32], [2.504, 6.99, 20.277], [2.375, 5.58, 24.318], [9.38, 9.452, 22.861], [7.626, 1.616, 23.957], [2.444, 4.462, 20.688], [7.627, 6.864, 23.954], [0.609, 0.643, 20.217], [5.695, 3.348, 16.868], [9.649, 3.785, 16.845], [4.128, 1.617, 23.951], [4.126, 3.083, 22.562], [4.206, 0.458, 20.168], [5.845, 4.568, 20.691], [9.378, 8.017, 24.389], [4.128, 4.599, 18.661], [7.607, 0.293, 20.246], [5.876, 8.02, 24.376], [5.727, 3.237, 18.824], [4.127, 6.869, 23.946], [7.704, 1.505, 14.767], [5.875, 2.77, 24.385], [1.116, 6.957, 13.764], [0.624, 3.08, 22.561], [9.375, 5.575, 24.324], [7.634, 8.329, 22.564], [9.375, 8.48, 18.983], [9.373, 4.199, 22.854], [9.374, 2.768, 24.382], [5.516, 7.023, 19.39], [9.345, 4.448, 20.691], [7.69, 5.576, 20.243], [2.374, 4.201, 22.854], [9.447, 9.617, 20.751], [2.381, 8.019, 24.375], [4.1, 5.775, 20.311], [9.381, 0.327, 24.333], [2.351, 3.144, 18.957], [0.577, 7.247, 18.719], [2.375, 2.769, 24.381], [2.381, 9.452, 22.85], [7.633, 0.354, 22.376], [4.129, 5.604, 22.369], [-0.003, 1.685, 15.376], [0.626, 1.616, 23.953], [2.382, 0.328, 24.318], [0.707, 1.986, 18.622], [4.073, 9.45, 18.807], [5.866, 9.782, 20.81], [9.525, 3.184, 18.843], [5.878, 4.201, 22.856], [7.624, 3.076, 22.561], [0.624, 6.866, 23.953], [3.128, 7.712, 17.353], [2.52, 3.675, 16.912], [7.625, 5.604, 22.372], [0.614, 5.89, 20.222], [9.239, 1.659, 20.215], [2.308, 9.69, 20.69], [0.623, 0.358, 22.372], [7.838, 9.65, 18.693], [5.884, 9.452, 22.85], [2.161, 8.536, 18.983], [3.006, 7.206, 13.487], [8.679, 3.866, 14.668], [0.856, 9.498, 14.969], [2.23, 8.266, 11.826], [7.542, 6.292, 15.077], [8.712, 8.564, 15.439], [4.064, 1.961, 18.717], [1.004, 4.363, 14.875], [0.548, 9.769, 18.672], [10.055, 6.604, 15.621], [8.317, 7.075, 17.696], [2.594, 0.885, 14.565], [4.943, 7.831, 17.7], [0.172, 6.728, 11.04], [5.212, 6.287, 16.788], [9.649, 8.439, 12.853], [6.977, 8.148, 12.596], [5.82, 8.902, 16.698], [2.375, 1.669, 20.475], [0.641, 4.488, 18.886], [3.32, 6.008, 14.787], [-0.186, 8.212, 14.47], [8.96, 2.317, 15.93], [7.624, 4.173, 18.824]]}, "run_times": ["melt and quench of 2 cells with the learned potential PET-MAD, 64 runs (168 atoms): 2,217 to 6,016 s each on 4 vCPUs (AMD EPYC, Intel Xeon).", "r²SCAN relaxation, 128 runs (168 atoms): 144 to 1,282 s each on 16 vCPUs (AMD EPYC, Intel Xeon).", "HSE06 single point, 4 runs (168 atoms): 447 to 1,241 s each on 16 vCPUs (AMD EPYC, Intel Xeon)."]}